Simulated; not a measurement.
{"formula": "C19H11NO2RuS", "space_group": "P-1", "property": "refractive index and optical absorption", "method": {"name": "r²SCAN+rVV10 by independent particles, moved to HSE06's gap, without excitons, local fields, phonons or spin–orbit coupling", "program": "dft", "known_error": "In our tests on three crystals of molecules or rare-gas atoms the refractive index was 6 to 9% too high, partly because their relaxed cells are denser than the measured ones."}, "notes": ["If this gap lies between the filled and the empty d levels of Ru, excitations within that shell can absorb light far below it.", "The onsets rest on HSE06's gap, which is too narrow in such crystals, and leave out excitons, which lower a real edge and so take back much of that error, or reverse it. In our two tests, that gap lay 0.3 and 0.4 eV above the measured edge of absorption.", "Coordinates of k are in the reciprocal axes of the conventional cell.", "The remaining notes are on the crystal's structure and ground state.", "In a crystal of molecules, the gap in r²SCAN+rVV10 was typically 35 to 45% narrower than by G₀W₀ in our tests."], "structure": {"cell": {"a": 8.596, "b": 9.518, "c": 10.201, "alpha": 105.36, "beta": 90.28, "gamma": 108.84}, "sites": [["N", "2i", 0.2263, 0.2197, 0.304], ["H", "2i", 0.029, 0.3708, 0.1234], ["H", "2i", 0.1089, 0.4714, 0.5254], ["H", "2i", 0.1559, 0.8349, 0.9617], ["H", "2i", 0.2644, 0.718, 0.6957], ["H", "2i", 0.2838, 0.5966, 0.2084], ["H", "2i", 0.3101, 0.4642, 0.9742], ["H", "2i", 0.3597, 0.7116, 0.9256], ["H", "2i", 0.3972, 0.0748, 0.0278], ["H", "2i", 0.4092, 0.2903, 0.9351], ["H", "2i", 0.4587, 0.3257, 0.4082], ["H", "2i", 0.5093, 0.5704, 0.3469], ["Ru", "2i", 0.156, 0.0269, 0.381], ["C", "2i", 0.0375, 0.914, 0.8227], ["C", "2i", 0.0411, 0.037, 0.7681], ["C", "2i", 0.106, 0.2269, 0.2216], ["C", "2i", 0.1207, 0.3285, 0.653], ["C", "2i", 0.126, 0.3635, 0.1866], ["C", "2i", 0.1553, 0.471, 0.6243], ["C", "2i", 0.1627, 0.9282, 0.9179], ["C", "2i", 0.1722, 0.178, 0.8155], ["C", "2i", 0.1836, 0.3217, 0.7784], ["C", "2i", 0.243, 0.6092, 0.7196], ["C", "2i", 0.2487, 0.9066, 0.2548], ["C", "2i", 0.2686, 0.4898, 0.2337], ["C", "2i", 0.2674, 0.4646, 0.8743], ["C", "2i", 0.2961, 0.6054, 0.8471], ["C", "2i", 0.297, 0.0637, 0.9565], ["C", "2i", 0.3017, 0.1862, 0.9055], ["C", "2i", 0.3405, 0.0989, 0.5184], ["C", "2i", 0.3661, 0.3406, 0.3461], ["C", "2i", 0.3929, 0.4773, 0.3127], ["O", "2i", 0.3023, 0.8317, 0.172], ["O", "2i", 0.4561, 0.14, 0.5941], ["S", "2i", 0.0102, 0.8294, 0.4777]], "relaxed_in": "r²SCAN+rVV10", "starting_structure": "a measured one from the Crystallography Open Database"}, "values": {"refractive_index_at_long_wavelengths": 2.01, "electronic_permittivity": 4.02, "refractive_index_at_589_nm": 2.11, "refractive_index_at_589_nm_by_polarisation": {"at 39° from a": 1.83, "at 38° from c": 2.17, "at 48° from b": 2.3}, "birefringence_at_long_wavelengths": 0.396, "birefringence_at_589_nm": 0.473, "abbe_number": 12, "onset_of_direct_absorption_at_1_per_μm_eV": 3.24, "onset_above_band_gap_eV": 0.01, "onset_of_direct_absorption_at_10_per_μm_eV": 3.75, "direct_absorption_at_589_nm_per_μm": 0, "efficiency_of_an_ideal_solar_cell_0.5_μm_thick_by_direct_absorption_percent": 2.4}, "ground_state": {"method": "r²SCAN+rVV10", "program": "dft", "energy_above_hull_meV_per_atom": 221, "magnetic_order": "none"}, "notes_on_the_results": {"notes": ["Every transition is moved up by 0.71 eV, which makes the least direct gap 3.24 eV, as in HSE06. That is also its band gap, to within 0.02 eV.", "The transition across r²SCAN+rVV10's least direct gap, at a point near k = (0.07, −0.34, 0.48), is weak: its Kane energy 2|p|²/m is 0.20 eV, as a mean over polarisations. The first transition at that point whose mean Kane energy is 1 eV or more lies 0.82 eV higher.", "Some polarisation reaches 1 per μm at 3.24 eV, and at 3.75 eV all of them do, a spread of 0.52 eV. The first polarisation lies at 25° from c and the last at 37° from a, 85° apart.", "Up to 10 eV, the mean ε₂, smoothed by 0.1 eV, has peaks of 0.65 at 3.4 eV, 4.4 at 4.2 eV, 5.2 at 5.1 eV and 4.4 at 6.0 eV."]}, "run_times": {"this_property": ["HSE06 single point with band energies (70 atoms, 12 k-points, bands at 8 k-points): 66 s on 32 vCPUs (Intel Xeon).", "r²SCAN+rVV10 single point with independent-particle optics (70 atoms, 36 k-points, 313 bands, k·p interpolation between the k-points): 55 s on 16 vCPUs (AMD EPYC).", "r²SCAN+rVV10 single point with independent-particle optics (70 atoms, 36 k-points, 1 k-point for the optics, 110 empty bands): 83 s on 16 vCPUs (Intel Xeon).", "Together these used 72 vCPU-minutes."]}}